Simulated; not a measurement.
{"formula": "Zr3Al", "space_group": "Pm-3n", "property": "Bader charges", "method": {"name": "r²SCAN, with Bader's analysis of the density", "program": "our DFT code", "known_error": "In our tests on over 100 crystals, our DFT code's and VASP's mean charges of an element differed by 0.01 e in the median, and by about 0.3 e at most, in perchlorates, where our DFT code's match a calculation with all the electrons."}, "notes": ["A Bader charge is not an oxidation state: in a salt it's usually smaller, and in an alloy it also counts how the atoms share the space.", "Our own script averages the atoms' charges, and gives any maximum of the density on a bond between two like atoms of a non-metal or metalloid to those atoms.", "Electrons between the atoms, as in an electride, count as an atom's unless the density has a maximum there."], "caution": "The crystal's structure or ground state is in some doubt; see the notes after the results.", "structure": {"cell": {"a": 5.543}, "sites": [["Zr", "6c", 0.25, 0, 0.5], ["Al", "2a", 0, 0, 0]], "relaxed_in": "r²SCAN", "starting_structure": "a calculated one from the Alexandria database"}, "values": {"mean_charges_e": {"Zr": 0.47, "Al": -1.42}, "mean_basin_volumes_Å3": {"Zr": 19.9, "Al": 25.4}}, "ground_state": {"method": "r²SCAN", "program": "our DFT code", "energy_above_hull_meV_per_atom": 53, "magnetic_order": "ferromagnetic", "kind_of_order_is_decided_in_this_method": false}, "notes_on_the_results": {"notes": ["The remaining notes are on the crystal's structure and ground state.", "The crystal lies 53 meV per atom above another structure of this formula, one from the Materials Project in space group Pm-3m.", "The magnetic order is undecided, since the lowest states are too close to rank with confidence. DFT often gives a metal weak moments that the real one lacks, so this one's may not be real."]}, "run_times": {"this_property": ["Our DFT code, r²SCAN single point with Bader charges (8 atoms, 500 k-points, spin-polarised): 47 s on 4 vCPUs (Intel Xeon)."]}}